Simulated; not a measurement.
{"formula": "SrMg6Sn2", "space_group": "P4/mmm", "property": "electric field gradients and quadrupole couplings", "method": {"name": "r²SCAN", "program": "dft", "known_error": "In our tests on 74 crystals, 83 quadrupole couplings of various elements lay typically 10% from the measured ones, and within 25% four times in five, though small ones can be far off."}, "notes": ["The gradients are for atoms at rest. Vzz is the tensor's principal value of largest size. A coupling is the size of eQVzz/h, for the isotope's tabulated quadrupole moment Q (Stone, IAEA, INDC(NDS)-0833, 2021). A site's number counts its element's sites in the structure's order.", "Spin–orbit coupling is left out, which can move the gradients at and beside Sn. In our tests it moved some heavy elements' by next to nothing, and Bi's in Bi₂Se₃ by over half."], "caution": "Some of these results are doubtful; see the notes after them.", "values": {"sites": {"Sr": {"Vzz_1e21_V_per_m2": 1.33, "asymmetry": 0.0, "isotope": "87Sr", "quadrupole_coupling_size_MHz": 9.79, "highest_NQR_line_MHz": 1.63}, "Mg1": {"Vzz_1e21_V_per_m2": -0.6, "asymmetry": 0.0, "Vzz_axis": "along c", "isotope": "25Mg", "quadrupole_coupling_size_MHz": 2.87, "highest_NQR_line_MHz": 0.86}, "Mg2": {"Vzz_1e21_V_per_m2": 0.19, "asymmetry": 0.0, "Vzz_axis": "along c", "isotope": "25Mg", "quadrupole_coupling_size_MHz": 0.912, "highest_NQR_line_MHz": 0.274}, "Mg3": {"Vzz_1e21_V_per_m2": 0.75, "asymmetry": 0.97, "Vzz_axis": "at right angles to c", "isotope": "25Mg", "quadrupole_coupling_size_MHz": 3.59, "highest_NQR_line_MHz": 0.955}, "Sn": {"Vzz_1e21_V_per_m2": 16.3, "asymmetry": 0.0}}}, "structure": {"cell": {"a": 4.643, "c": 10.774}, "sites": [["Sr", "1a", 0, 0, 0], ["Mg", "1b", 0, 0, 0.5], ["Mg", "1d", 0.5, 0.5, 0.5], ["Mg", "4i", 0, 0.5, 0.2982], ["Sn", "2h", 0.5, 0.5, 0.1372]], "relaxed_in": "r²SCAN", "starting_structure": "a calculated one from the Alexandria database"}, "ground_state": {"method": "r²SCAN", "program": "dft", "energy_above_hull_meV_per_atom": 49, "magnetic_order": "none"}, "notes_on_the_results": {"notes": ["At Mg1, a coarser mesh of k-points changes the gradient by 8%.", "At Mg2, a coarser mesh of k-points changes the gradient by 14%.", "At Sr and Sn, a coarser mesh of k-points may change the gradient by up to a quarter, or by 0.04 × 10²¹ V/m² where it is small.", "Where the asymmetry is near 1, Vzz's sign and axis say little."]}, "run_times": {"this_property": ["r²SCAN single point with electric field gradients (9 atoms, 1,690 k-points): 12 s on 16 vCPUs (AMD EPYC).", "r²SCAN single point with electric field gradients (9 atoms, 784 k-points): 24 s on 4 vCPUs (AMD EPYC).", "Together these used 4.8 vCPU-minutes."]}}